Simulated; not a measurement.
{"formula": "CaVSi2O6", "space_group": "C2/c", "property": "refractive index and optical absorption", "method": {"name": "r²SCAN+U by independent particles, moved to HSE06's gap, without excitons, local fields, phonons or spin–orbit coupling", "program": "dft", "known_error": "We have no test on magnets, and in our tests on 54 other crystals with direct gaps over 1.2 eV, it missed the refractive index measured below the gap by 3% on average."}, "notes": ["In a magnet one shift for all transitions is crude, and those within an ion's own shell, which colour many such crystals, are missing.", "The onsets share the error of HSE06's gap. In our tests on seven magnetic oxides of Ti or V, HSE06's gap was 0.9 to 2.2 eV wider than the measured one.", "The remaining notes are on the crystal's structure and ground state.", "In our tests on oxides, the gap in r²SCAN with a U missed measured ones by 0.5 eV on average, and was about as often too wide as too narrow.", "r²SCAN+U can choose the wrong magnetic order, or give one to a crystal that really has none."], "values": {"refractive_index_at_long_wavelengths": 1.75, "electronic_permittivity": 3.06, "refractive_index_at_589_nm": 1.77, "refractive_index_at_589_nm_by_polarisation": {"at 14° from a": 1.75, "along b": 1.77, "at 29° from c": 1.79}, "birefringence_at_long_wavelengths": 0.037, "birefringence_at_589_nm": 0.04, "abbe_number": 49, "onset_of_direct_absorption_at_1_per_μm_eV": 4.64, "onset_above_band_gap_eV": 1.29, "onset_of_direct_absorption_at_10_per_μm_eV": 5.06, "direct_absorption_at_589_nm_per_μm": 0, "efficiency_of_an_ideal_solar_cell_0.5_μm_thick_by_direct_absorption_percent": 0.1}, "structure": {"cell": {"a": 9.926, "b": 9.01, "c": 5.236, "beta": 104.89}, "sites": [["Ca", "4e", 0, 0.2005, 0.25], ["V", "4e", 0, 0.5881, 0.25], ["Si", "8f", 0.2109, 0.0933, 0.7666], ["O", "8f", 0.1218, 0.4082, 0.1519], ["O", "8f", 0.1364, 0.2472, 0.6746], ["O", "8f", 0.1496, 0.02, 0.0068]], "relaxed_in": "r²SCAN+U (U = 1 eV on V)", "starting_structure": "a calculated one from the Materials Project"}, "ground_state": {"method": "r²SCAN+U", "program": "dft", "energy_above_hull_meV_per_atom": 0, "magnetic_order": "antiferromagnetic"}, "notes_on_the_results": {"notes": ["Every transition is moved up by 0.85 eV, which makes the least direct gap 3.37 eV, as in HSE06. That is also its band gap, to within 0.02 eV.", "The transition across r²SCAN+U's least direct gap, at Γ, is forbidden or nearly so: its Kane energy 2|p|²/m is under 0.01 eV. No transition at that point up to 3.0 eV higher has a mean Kane energy of 1 eV.", "Direct absorption that is under 1 per μm, but can still matter in a thick piece, begins at the least direct gap of 3.37 eV.", "Some polarisation reaches 1 per μm at 4.60 eV, and at 4.71 eV all of them do, a spread of 0.11 eV. The first polarisation lies along b and the last perpendicular to the ab plane, 90° apart.", "Up to 10 eV, the mean ε₂, smoothed, has a peak of 0.92 at 5.2 eV."]}, "run_times": {"this_property": ["HSE06 single point with band energies (20 atoms, 36 k-points, bands at 4 k-points, spin-polarised): 74 s on 16 vCPUs (AMD EPYC).", "r²SCAN+U single point with independent-particle optics, 2 runs (20 atoms, 180 k-points, spin-polarised): 60 s (1 k-point for the optics, 50 empty bands) and 13 min (73 empty bands) on 16 vCPUs (AMD EPYC).", "Together these used 4.1 vCPU-hours."]}}